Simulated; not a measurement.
{"formula": "Ca3Ir2Zn9", "space_group": "Immm", "property": "Mössbauer parameters", "of": {"nucleus": "193Ir"}, "method": {"name": "r²SCAN", "program": "dft", "known_error": "These runs use's own PAW data, which differ from the ground state's."}, "notes": ["Spin–orbit coupling is left out, which can move the gradients at and beside Ir. In our tests it moved some heavy elements' by next to nothing, and Bi's in Bi₂Se₃ by over half."], "values": {"sites": {"Ir": {"isomer_shift_mm_per_s": -0.17, "quadrupole_splitting_mm_per_s": -1.47, "Vzz_1e21_V_per_m2": -9.04, "asymmetry": 0.59, "Vzz_axis": "along c"}}}, "structure": {"cell": {"a": 4.245, "b": 9.112, "c": 12.85}, "sites": [["Ca", "2a", 0, 0, 0], ["Ca", "4i", 0, 0, 0.3045], ["Ir", "4h", 0, 0.1841, 0.5], ["Zn", "2d", 0.5, 0, 0.5], ["Zn", "8l", 0, 0.2791, 0.1195], ["Zn", "8l", 0, 0.3554, 0.3385]], "relaxed_in": "r²SCAN", "starting_structure": "a calculated one from the Open Quantum Materials Database"}, "ground_state": {"method": "r²SCAN", "program": "dft", "energy_above_hull_meV_per_atom": 35, "magnetic_order": "none"}, "notes_on_the_results": {"notes": ["The parameters are for atoms at rest. Velocities are for the γ ray of 73 keV. The splitting has the sign of eQVzz, for the ground level's tabulated quadrupole moment Q of +751 mb (Stone, IAEA, INDC(NDS)-0833, 2021).", "At Ir, a coarser mesh of k-points changes the quadrupole splitting by 0.11 mm/s.", "By Löwdin's projections in the DFT code, Ir's d orbitals hold 8.53 electrons, and dxy + dx²−y² − (dxz + dyz)/2 − dz² is −0.04, with z along the axis of Vzz. These counts move charge from anions to cations, so they compare only between sites with like neighbours, and to about 0.03 electron. A positive imbalance makes Vzz more positive, but uneven p orbitals, which aren't counted, often outweigh it.", "The isomer shift is against Ir metal, from the density at the nucleus by a straight line that is fitted to the measured shifts of 7 sites. So few sites make the known error itself unsure, and five of them are complex ions, which we calculated in salts of our own choice."]}, "run_times": {"this_property": ["r²SCAN single point with electric field gradients (14 atoms, 768 k-points): 60 s on 4 vCPUs (Intel Xeon).", "r²SCAN single point with electric field gradients on a coarser k-mesh as a check (14 atoms, 400 k-points): 56 s on 4 vCPUs (Intel Xeon).", "r²SCAN single point (14 atoms, 400 k-points): 19 s on 16 vCPUs (AMD EPYC).", "Together these used 13 vCPU-minutes."]}}